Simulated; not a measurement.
{"formula": "MgGeF4", "space_group": "C2", "property": "spin–orbit splittings at the band edges", "method": {"name": "r²SCAN with spin–orbit coupling", "program": "dft", "known_error": "In our tests on 11 semiconductors with no atom heavier than tellurium, r²SCAN's split-off energies were typically 5% under the measured ones (in Carrier and Wei, arXiv:cond-mat/0403409), while its gaps are usually too narrow, and its spin splittings have had only one test against measurement (Sakano et al., arXiv:1205.3005)."}, "notes": ["The bands, and so the gap, were made self-consistent with spin–orbit coupling, with no atom moved.", "The remaining notes are on the crystal's structure and ground state.", "The gap of a halide in r²SCAN+rVV10 is typically 25 to 35% too narrow, by our tests."], "structure": {"cell": {"a": 13.432, "b": 5.554, "c": 4.689, "beta": 110.22}, "sites": [["Mg", "2a", 0, 0, 0], ["Mg", "2b", 0, 0.4521, 0.5], ["Ge", "4c", 0.1938, 0.8059, 0.6624], ["F", "4c", 0.0592, 0.7438, 0.3224], ["F", "4c", 0.063, 0.2302, 0.3086], ["F", "4c", 0.1321, 0.9841, 0.8923], ["F", "4c", 0.1454, 0.5323, 0.8095]], "relaxed_in": "r²SCAN+rVV10", "starting_structure": "a calculated one from the Alexandria database"}, "values": {"r²SCAN_gap_without_the_coupling_eV": 4.91, "r²SCAN_gap_with_the_coupling_eV": 4.91, "valence_top_at": "Γ", "conduction_bottom_at": "Γ", "valence_spin_splitting_meV": 0, "valence_spin_splitting_coefficient_α_eV_Å": "under 0.05", "conduction_spin_splitting_meV": 0, "conduction_spin_splitting_coefficient_α_eV_Å": "under 0.05"}, "ground_state": {"method": "r²SCAN+rVV10", "program": "dft", "energy_above_hull_meV_per_atom": 92, "magnetic_order": "none"}, "notes_on_the_results": {"notes": ["Without the coupling, neither edge is a threefold level that lies clear of the other bands, so no split-off energy is given.", "Spins at the valence edge: the band's two branches lie within 1 meV of each other. Near Γ they have no splitting that is linear in k, or one with a coefficient under 0.05 eV Å. The fit gives about 0.005, which is too small to be resolved here.", "Spins at the conduction edge: the band's two branches lie within 1 meV of each other. Near Γ they have no splitting that is linear in k, or one with a coefficient under 0.05 eV Å. The fit gives about 0.033, which is too small to be resolved here.", "The remaining notes are on the crystal's structure and ground state.", "The crystal's relaxation began in space group P1 with 12 atoms in the primitive cell, and ended within 0.03 Å of the higher symmetry of space group C2."]}, "run_times": {"this_property": ["r²SCAN single point (12 atoms, 72 k-points): 15 s on 4 vCPUs (AMD EPYC).", "r²SCAN single point (12 atoms, 240 k-points): 11 s on 16 vCPUs (AMD EPYC).", "r²SCAN single point with band energies (12 atoms, 72 k-points, bands at 214 k-points): 12 s on 16 vCPUs (AMD EPYC).", "r²SCAN single point with band energies (12 atoms, 72 k-points, bands at 7 k-points): 12 s on 4 vCPUs (AMD EPYC).", "r²SCAN+SOC single point with band energies (12 atoms, 72 k-points, with a search for the band edges over many further k-points): 36 s on 16 vCPUs (AMD EPYC).", "Together these used 18 vCPU-minutes."]}}